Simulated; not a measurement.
{"formula": "Fe6AlGe", "space_group": "P4/mmm", "property": "magnetocrystalline anisotropy and orbital moments", "method": {"name": "r²SCAN with spin–orbit coupling, in the projected form, by second variation, summed by tetrahedra, without the spins' canting", "program": "dft", "known_error": "On 20 ferromagnetic metals in our tests, given their measured structures and orders, it had the measured easy direction for 16 and the anisotropy constant within a factor of two for 10, but another order can reverse its sign. r²SCAN has no unique form for spins that can tilt. On 60 random magnets with small cells, in the DFT code but with smearing, older PAW data and coarser k-meshes, the spin–orbit part in its multicollinear form, which we trust less, differed from the projected form's by a median of 21%, and had the other sign for 6."}, "notes": ["The anisotropy field is 2K/M, the magnetic hardness is √(K/μ₀M²), and the bound on the energy product is for a coercivity as large as that field.", "The anisotropy is for 0 K, and includes the dipolar energy. We haven't tested the orbital moments against measurements.", "An element's sites are numbered as they come in the structure.", "The remaining notes are on the crystal's structure and ground state.", "r²SCAN puts the magnetic metals Cr, Fe and Co too low in energy beside many of their compounds, so one that has been made can seem unstable, most of all where that element is among its competing phases.", "r²SCAN can give a metal moments that are too large, or that the real one lacks, and can choose the wrong order."], "caution": "The crystal's structure or ground state is in some doubt; see the notes after the results.", "values": {"anisotropy_constant_MJ_per_m3": 2.32, "anisotropy_energy_meV_per_magnetic_atom": 0.23, "easy_axis": "c", "direction_is_clear_of_the_k_point_error": true, "anisotropy_field_T": 3.2, "magnetic_hardness_parameter": 0.94, "bound_on_the_energy_product_kJ_per_m3": 652, "spin_magnetisation_T": 1.81, "orbital_moments_μB": {"spins along c": {"Fe1": 0.053, "Fe2": 0.054, "Fe3": 0.078, "Al": -0.002}, "spins along a": {"Fe1": 0.046, "Fe2": 0.046, "Fe3": 0.058, "Al": -0.003}}}, "structure": {"cell": {"a": 3.858, "c": 6.522}, "sites": [["Fe", "1a", 0, 0, 0], ["Fe", "1d", 0.5, 0.5, 0.5], ["Fe", "4i", 0, 0.5, 0.2494], ["Al", "1b", 0, 0, 0.5], ["Ge", "1c", 0.5, 0.5, 0]], "relaxed_in": "r²SCAN", "starting_structure": "a calculated one from the Open Quantum Materials Database"}, "ground_state": {"method": "r²SCAN", "program": "dft", "energy_above_hull_meV_per_atom": 32, "magnetic_order": "ferromagnetic"}, "notes_on_the_results": {"notes": ["Spin–orbit coupling is added to the collinear state by second variation. In r²SCAN the spin moments within atomic spheres are Fe1 2.70, Fe2 2.65, Fe3 2.64, Al −0.12, Ge −0.08 μB.", "The easy axis is c. Spins at right angles to it, along a, cost 0.234 meV per magnetic atom more, so K = 2.32 MJ/m³, to within about 0.11 from the k-points and how they are summed.", "In meV per magnetic atom, the energy along a less that along c is made of +0.212 from spin–orbit coupling in second variation with smearing, +0.022 from removing the smearing and +0.000 from the dipolar fields between the atoms (without a sample's shape). Half the change in each element's spin–orbit energy is Fe +0.211, Al +0.000, Ge −0.003. That splits what two elements cause together equally between them, and would add up to the first part if second order were exact.", "Orbital moments are means over a site's atoms, projected on orthogonalised (Löwdin) atomic orbitals, in second variation, and positive where parallel to the atom's spin.", "The dipolar part is summed over the spin density of the run without spin–orbit coupling. It leaves out each atom's field on itself, taking an atom to be all the points that lie nearest to it.", "In its projected form, r²SCAN sees the spin density only along the direction that is being tested, so a tilt of the spins away from that direction has no exchange field. Symmetry lets the spins cant when they lie along some of these directions. The projected form leaves out the energy of that canting, which can exceed the whole anisotropy, and reverse its sign.", "The finest k-mesh has 3,456 points. The directions' energies are summed on it by tetrahedra, which have no smearing but converge more slowly with the k-mesh. The density, the spin and orbital moments and the elements' shares have a Gaussian smearing of 0.1 eV. The PAW data and the cutoff, of 561 eV, are the defaults of the DFT code.", "The remaining notes are on the crystal's structure and ground state.", "Another structure of this formula, one built by analogy with a form of Ni₆AlGe, in space group P4/mmm too but with its atoms arranged differently, lies 27 meV per atom below the crystal."]}, "run_times": {"this_property": ["r²SCAN single point (8 atoms, 432 k-points, spin-polarised): 34 s on 4 vCPUs (Intel Xeon).", "NumPy and SciPy, dipolar sum over the spin density: 6 s on 4 vCPUs (Intel Xeon).", "r²SCAN single point with force-theorem magnetic anisotropy, continued from the converged state (8 atoms, 432 k-points, 3,456-point k-mesh for the non-self-consistent bands, spin-polarised): 4.4 min on 4 vCPUs (Intel Xeon).", "Together these used 20 vCPU-minutes."]}}